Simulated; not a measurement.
{"formula": "Mg4Ag2In", "space_group": "R-3m", "property": "relaxed structure and formation energy", "method": {"name": "r²SCAN", "program": "dft", "known_error": "On alloys and other crystals with few anions or none in our tests, it missed measured formation enthalpies by 0.05 eV per atom and volumes by 1.5% on average. Its competing phases and elements may have used any of our builds. Put on one zero, their energies agreed within 0.13 meV per atom in nine of ten, but about one magnetic run in fifty ended in another state."}, "notes": ["A learned potential took the relaxation's first steps, and DFT finished it. No distortion of lower symmetry was looked for, except any that an order of spins or orbitals brings, so the crystal may be unstable against one.", "The hull is built from a list of measured and predicted phases of these elements, in the same method. Most of those were relaxed by a learned potential and then loosely by DFT, which in a few left the potential's cell as it was.", "In our tests the cohesive energies of 22 transition metals missed by 0.4 eV per atom on average, and a compound carries its elements' errors in proportion.", "The states at the Fermi level are averaged over about 0.1 eV.", "A label such as Mg1 counts that element's sites, in the structure's order.", "The formation energy is relative to hcp Mg, fcc Ag and tetragonal In.", "Our list of phases has no other structure of this formula, so none was compared."], "values": {"formation_energy_eV_per_atom": -0.11, "energy_above_hull_meV_per_atom": 66, "cohesive_energy_eV_per_atom": 2.25, "band_gap_eV": 0.0, "states_at_fermi_level_per_eV_per_atom": 0.33, "unenhanced_sommerfeld_coefficient_mJ_per_K2_per_mol_of_atoms": 0.78, "density_g_per_cm3": 4.86, "volume_Å3_per_atom": 20.89, "magnetic_order": "none", "dimensions_of_bonding": 3, "is_polar": false, "nearest_neighbours_Å": {"Mg–Ag": 2.76, "Mg–In": 3.0}, "neighbours": {"Mg1": "4 Ag (1 at 2.76 and 3 at 2.98 Å), 1 In at 3.00 Å and 6 Mg (3 at 3.14 and 3 at 3.23 Å)", "Mg2": "4 Ag (3 at 2.78 and 1 at 3.08 Å), 3 In at 3.01 Å and 3 Mg at 3.23 Å", "Ag": "8 Mg at 2.76 to 3.08 Å and 3 In at 3.27 Å", "In": "8 Mg (2 at 3.00 and 6 at 3.01 Å) and 6 Ag at 3.27 Å"}, "lowest_mixture_of_other_formulas": [{"formula": "MgAg", "space_group": "Pm-3m", "share_of_atoms": 0.571, "formation_energy_eV_per_atom": -0.211, "structure_is_from": "the Materials Project"}, {"formula": "Mg2In", "space_group": "P-62m", "share_of_atoms": 0.429, "formation_energy_eV_per_atom": -0.13, "structure_is_from": "the Materials Project"}], "energy_above_that_mixture_meV_per_atom": 66}, "structure": {"cell": {"a": 4.724, "c": 22.697}, "sites": [["Mg", "6c", 0, 0, 0.1322], ["Mg", "6c", 0, 0, 0.3893], ["Ag", "6c", 0, 0, 0.2538], ["In", "3a", 0, 0, 0]], "relaxed_in": "r²SCAN", "before_relaxation": {"source": "a calculated one from the Alexandria database", "space_group": "R-3m", "cell": {"a": 4.752, "c": 23.042}, "sites": [["Mg", "6c", 0, 0, 0.1323], ["Mg", "6c", 0, 0, 0.3902], ["Ag", "6c", 0, 0, 0.2531], ["In", "3a", 0, 0, 0]]}}, "notes_on_the_results": {"notes": ["No moments survive from a start with parallel spins."]}, "run_times": {"relaxation_and_ground_state": ["The learned potential PET-MAD, first guess at the structure, which DFT may not use (7 atoms): 12 s on 4 vCPUs (Intel Xeon).", "r²SCAN single point, 4 runs (7 atoms): from 7 s (256 k-points, light settings) to 21 s (784 k-points) on 4 vCPUs (Intel Xeon), summing to 55 s.", "r²SCAN relaxation (7 atoms, 256 k-points, 5 steps): 11 s on 4 vCPUs (Intel Xeon).", "r²SCAN relaxation (7 atoms, 784 k-points, 5 steps): 7 s on 16 vCPUs (AMD EPYC).", "r²SCAN single point with band energies (7 atoms, 338 k-points, bands at 154 k-points): 27 s on 4 vCPUs (Intel Xeon).", "Together these used 8.9 vCPU-minutes."]}}